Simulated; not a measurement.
{"formula": "Sr2Pb2HoCu3O8", "space_group": "P2_1/c", "property": "altermagnetism and spin splitting", "method": {"name": "r²SCAN+U (U = 3 eV on Cu)", "program": "our DFT code", "known_error": "Its classing of a given order agreed with a second analysis for all 137 antiferromagnets in our tests, so it is as sure as the calculated order and structure."}, "notes": ["The class leaves out the moments of the 4f electrons that are held in the core, and so holds only while those have no order of their own.", "The values leave out spin–orbit coupling.", "The remaining notes are on the crystal's structure and ground state.", "Ho is calculated as trivalent, with its 4f electrons held in the core, so their moment and levels are left out. Its PAW file is pslibrary's, regenerated with an added f projector that was set by agreement with VASP.", "VASP's runs for spin–orbit coupling didn't start from the ground state's filling of the orbitals, and with a U they may have ended in others.", "In our tests on ten oxides and oxychlorides of divalent Cu, the gap in r²SCAN with a U missed measured ones by 0.4 eV on average, and was from 1.0 too narrow to 0.4 too wide.", "The ground state's values with spin–orbit coupling are our DFT code's without it, plus the changes that VASP finds in r²SCAN+U, since our DFT code can't add it with our PAW files that hold 4f electrons in the core.", "r²SCAN+U can choose the wrong magnetic order, or give one to a crystal that really has none.", "Where Cu is beyond divalent, the gap and the moments can be false: r²SCAN with a U gave both to LaCuO₃, whose films are paramagnetic metals (Wang et al., arXiv:2504.07369, 2025)."], "structure": {"cell": {"a": 15.731, "b": 5.421, "c": 5.381, "beta": 90.47}, "sites": [["Sr", "4e", 0.219, 0.0009, 0.0063], ["Pb", "4e", 0.3871, 0.0063, 0.4945], ["Ho", "2a", 0, 0, 0], ["Cu", "2b", 0.5, 0, 0], ["Cu", "4e", 0.1039, 0.5005, 0.0026], ["O", "4e", 0.0897, 0.7501, 0.2522], ["O", "4e", 0.0916, 0.25, 0.2522], ["O", "4e", 0.2498, 0.5091, 0.0065], ["O", "4e", 0.3847, 0.0708, 0.0549]], "relaxed_in": "r²SCAN+U (U = 3 eV on Cu)", "starting_structure": "a calculated one from the Open Quantum Materials Database"}, "values": {"is_altermagnet_without_4f_moments": false, "largest_spin_moment_within_a_sphere_without_4f_moments_μB": 0.6, "best_other_order_less_best_altermagnet_meV_per_magnetic_atom": -5.4}, "ground_state": {"method": "r²SCAN+U", "program": "our DFT code", "energy_above_hull_meV_per_atom": 5, "magnetic_order_without_4f_moments": "antiferromagnetic"}, "notes_on_the_results": {"notes": ["In the calculated order, spins are opposed in all of the Cu2–Cu2 pairs at 3.27 Å and in all at 3.82 Å. An element's sites are numbered as they come in the structure. The real crystal's pattern can be another.", "It isn't an altermagnet, since an inversion takes one spin's atoms to the other's, which makes the two spins' bands the same at every k-point. Of the orders that were searched, the best altermagnet lies 5.4 meV per magnetic atom higher. That compares the best order of each sort on the structure and k-points of the search's rougher runs, and so leaves out what each gains by relaxing."]}}